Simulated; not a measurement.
{"formula": "SrTaAsO6", "space_group": "P312", "property": "large polarons", "method": {"name": "r²SCAN, by Fröhlich's model and Feynman's solution of it, from the band masses, the Born charges and the vibrations at Γ", "program": "dft", "known_error": "In our tests on six simple semiconductors and halides, the electrons' coupling lay within 20% of the value that follows from measurements in five (listed by Devreese, arXiv:cond-mat/0004497) and was half of it in CuCl (whose measured phonon we took from memory), and holes, edges of d or f bands and compounds of Pb, Bi or Po weren't tested."}, "notes": ["Spin–orbit coupling is left out. Where an edge is made of the levels of Ta or As, other than s levels, it can change that carrier's mass severalfold, and the other values change with the mass.", "Masses are in electron masses, at the polar phonons' energy from each band edge, and α is the Fröhlich coupling. The model leaves out short-range forces, which can trap a carrier whatever its α.", "The remaining notes are on the crystal's structure and ground state.", "In a wide-gap oxide of Ti, V, Nb, Ta, Mo or W, the gap in r²SCAN is typically 0 to 15% below the measured edge of absorption, by our tests."], "values": {"electron_frohlich_coupling": 2.74, "electron_polaron_binding_meV": 170, "electron_polaron_mass_m_e": 1.2, "hole_frohlich_coupling": 8.57, "hole_polaron_binding_meV": null, "hole_polaron_mass_m_e": null, "mean_longitudinal_polar_phonon_meV": 62}, "structure": {"cell": {"a": 5.128, "c": 5.345}, "sites": [["Sr", "1a", 0, 0, 0], ["Ta", "1d", "1/3", "2/3", 0.5], ["As", "1f", "2/3", "1/3", 0.5], ["O", "6l", 0.3939, 0.0208, 0.3023]], "relaxed_in": "r²SCAN", "starting_structure": "a calculated one from the Alexandria database"}, "ground_state": {"method": "r²SCAN", "program": "dft", "energy_above_hull_meV_per_atom": 71, "magnetic_order": "none"}, "notes_on_the_results": {"notes": ["ε∞ is 3.61 and ε₀ is 13.5, and 1/ε∞ − 1/ε₀, as a mean over directions, is 0.204. The longitudinal polar modes that screen most lie between 21 and 89 meV. One mean stands for them only roughly.", "Electrons, at Γ: the conductivity mass is 0.65, and α uses ⟨√m⟩² = 0.70. Summed over the polar modes, α is 2.74, and with a mean phonon of 60 meV the length √(ħ/2mω) is 9.6 Å. The polaron is bound by 170 meV, and its mass is 1.2. By direction and band, the masses run from about 0.50 to 1.7 or more, so one mass stands for them only roughly.", "Holes, at M: the conductivity mass is 6.2, and α uses ⟨√m⟩² = 7.6. Summed over the polar modes, α is 8.57, and with a mean phonon of 63 meV the length √(ħ/2mω) is 2.8 Å. The polaron is bound by 673 meV, and its mass is 540. With the band's anisotropy, the coupling is taken to add to the polaron's mass as α = 9.56 would in a round band. By direction and band, the masses run from about 4.3 to 19 or more, so one mass stands for them only roughly. The polaron's binding and mass count as no value, since so strongly coupled a carrier may well trap itself and hop, which a large polaron's model doesn't describe. Another valley at Γ, 0.07 eV further from the gap, is left out."]}, "run_times": {"this_property": ["r²SCAN DFPT Γ-point phonons, permittivity and Born charges with their ground state (9 atoms, 81 k-points, further k-points of its own for the field's response): 10 s on 16 vCPUs (AMD EPYC).", "r²SCAN single point with band energies, 5 runs (9 atoms, 81 k-points): from 8 s (bands at 6 k-points) to 31 s (bands at 98 k-points) on 4 vCPUs (Intel Xeon), summing to 94 s.", "Together these used 8.9 vCPU-minutes."]}}